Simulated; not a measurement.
{"formula": "LuFe2O4", "space_group": "C2/m", "property": "magnetocrystalline anisotropy and orbital moments", "method": {"name": "r²SCAN with spin–orbit coupling, by second variation with a local stand-in for r²SCAN's exchange–correlation kernel in the spins' response", "program": "dft", "known_error": "On 20 ferromagnetic metals in our tests, given their measured structures and orders, it had the measured easy direction for 15 and the anisotropy constant within a factor of two for 10, but another order can reverse its sign."}, "notes": ["These values belong to the calculated collinear order, which may well not be the real one, and another order would have others.", "The finest k-mesh has 2,048 points, with 102 empty bands and a smearing of 0.1 eV.", "In the calculated order, spins are parallel out to 3.09 Å, and opposed in all of the Fe–Fe pairs at 3.12 Å and in 2/3 at 3.45 Å. The real crystal's pattern can be another.", "An element's sites are numbered as they come in the structure.", "The remaining notes are on the crystal's structure and ground state.", "r²SCAN+U can choose the wrong magnetic order, or give one to a crystal that really has none.", "With a U, an order of the d orbitals can distort a crystal far more than it really does."], "caution": "The crystal's structure or ground state is in some doubt; see the notes after the results.", "values": {"anisotropy_constant_MJ_per_m3": null}, "structure": {"cell": {"a": 5.972, "b": 3.451, "c": 8.577, "beta": 103}, "sites": [["Lu", "2a", 0, 0, 0], ["Fe", "4i", 0.2152, 0, 0.6418], ["O", "4i", 0.1294, 0, 0.3851], ["O", "4i", 0.2938, 0, 0.877]], "relaxed_in": "r²SCAN+U (U = 2.5 eV on Fe)", "starting_structure": "a calculated one from the Materials Project"}, "ground_state": {"method": "r²SCAN+U", "program": "dft", "energy_above_hull_meV_per_atom": 52, "magnetic_order": "antiferromagnetic"}, "notes_on_the_results": {"notes": ["None of the figures below is given as a value, since it is an oxide or a halide that comes out as a metal, which is often false and then spoils the anisotropy.", "Spin–orbit coupling is added to the collinear state by second variation. In r²SCAN the spin moments within atomic spheres are Fe ±3.56, O1 ±0.14, O2 ±0.09 μB. This calculation leaves out the U, so its moments and gap differ from the ground state's.", "The easiest direction comes out as [−0.13 0 1]. Spins along [1 0.09 0.21] cost 0.73 meV per magnetic atom more, and along [−0.03 1 −0.01], the hardest, 0.75. The barrier between the first two is K = 2.71 MJ/m³, to within about 0.03 from the k-points and their smearing.", "Orbital moments within atomic spheres, in second variation, with the spins along [−0.13 0 1] and then along [1 0.09 0.21], and positive where parallel to the atom's spin: Fe 0.052 and 0.031 μB.", "The remaining notes are on the crystal's structure and ground state.", "The crystal's structure is within 0.1 Å of space group R-3m.", "The crystal's relaxation began in space group R-3m with 7 atoms in the primitive cell, and didn't keep that symmetry.", "Another structure of this formula, one from the Materials Project in space group P-1, lies 31 meV per atom below the crystal.", "The lowest calculated mixture of competing phases rests on the fitted energy of Fe, with which that metal's compounds are usually off by 0.1 eV for each of its atoms, and seldom by over 0.3. Alloys and other metal-rich compounds of Fe are left out in r²SCAN+U, and one of them might lower the mixture.", "The crystal comes out as a metal with its U, which suits insulators: a U favours moments, and an order of charges or orbitals that would open a gap can be missed."]}, "run_times": {"this_property": ["r²SCAN single point with force-theorem magnetic anisotropy, 2 runs (14 atoms, 256 k-points, spin-polarised): 97 s and 5.4 min (2,048-point k-mesh for the non-self-consistent bands) on 16 vCPUs (AMD EPYC).", "pymatgen, Ewald sums of magnetic dipoles: 2 s on 4 vCPUs (AMD EPYC).", "Together these used 1.9 vCPU-hours."]}}